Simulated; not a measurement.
{"material": "amorphous La₀.₆B₀.₄O₁.₅ on monolayer WS₂", "family": "amorphous insulators on monolayer channels", "design": {"channel": "WS2", "host": "La", "guest": "B", "share": 0.4, "nitrogen": 0}, "what": "one cell of amorphous La₀.₆B₀.₄O₁.₅", "formula": "La24B16O60", "method": "Quenched from the melt with the learned potential PET-MAD, which also gave the vibrations, and relaxed with its cell in r²SCAN (our DFT code). The gap with vibrations is from one snapshot, so its difference from the gap at rest is noisy. A gap is at Γ. It passes over one filled level for every 20 anions, and up to as many empty ones that are spread over fewer than ten atoms. The optical permittivity is from r²SCAN in VASP.", "check_against_measurements": {"summary": "This method failed its check, against 20 barriers for holes by photoemission on MoS₂ and WS₂ of one or more layers. A change of insulator was 1.31 eV off (root mean square), where 0.5 was allowed and predicting no change gives 1.28. The values were 1.0 eV off, and the worst, one each of TiO₂ and ZnO, 2.5 eV. Three changes of channel on silica were 0.95 eV off, against 0.57. Six conduction edges by internal photoemission were from 0.4 eV too low to 1.4 eV too high. These figures are from before hydrogen was tethered to the anions in the melt. The channel's gap, which the barrier for electrons subtracts, is unchecked, as are the density, the permittivity and the bonds.", "properties": {}}, "caveats": ["By our own rule, a cell is partly crystallised if its cations' strongest Bragg peak is over half a perfect crystal's. Glassy ones have 0.15 to 0.4 of it, and some lie between.", "The hybrid's gaps of these glasses can miss those of real films by about 2 eV either way. Silica's is 9.9 eV against a measured 8.9 (Afanas'ev and Stesmans, 2000)."], "quench_ps": 14.4, "partly_crystallised": false, "density_g_cm3": 5.293, "optical_permittivity_zz": 3.556, "gap_ev": {"r2scan": 4.671, "hse06": 5.859, "dielectric_dependent_pbe0": 6.911, "dielectric_dependent_pbe0_with_vibrations": 6.406}, "cations": {"B": {"anions_around": 3.0, "median_bond_angstrom": 1.376}, "La": {"anions_around": 7.667, "median_bond_angstrom": 2.537}}, "largest_force_left_ev_angstrom": 0.029, "structure_from_learned_potential": {"lattice_angstrom": [[11.34, 0.0, 0.0], [0.0, 11.34, 0.0], [0.0, 0.0, 11.34]], "sites_fractional": [["B", 0.9321, 0.0373, 0.489], ["O", 0.0138, 0.3803, 0.3455], ["O", 0.8207, 0.578, 0.7917], ["La", 0.5271, 0.3596, 0.4728], ["B", 0.8218, 0.6215, 0.6797], ["La", 0.4603, 0.1929, 0.0954], ["La", 0.5994, 0.0387, 0.4216], ["La", 0.9308, 0.5833, 0.4133], ["O", 0.5213, 0.8057, 0.0146], ["O", 0.046, 0.3, 0.7691], ["O", 0.0007, 0.8995, 0.7002], ["La", 0.1608, 0.9635, 0.5723], ["O", 0.9974, 0.1191, 0.5486], ["La", 0.7686, 0.0884, 0.0147], ["O", 0.2309, 0.0718, 0.768], ["La", 0.2051, 0.406, 0.4075], ["La", 0.1255, 0.7076, 0.1335], ["O", 0.9796, 0.9321, 0.4502], ["B", 0.0359, 0.3553, 0.6598], ["La", 0.9939, 0.0904, 0.8073], ["O", 0.2701, 0.061, 0.4295], ["O", 0.0061, 0.8897, 0.1176], ["La", 0.2718, 0.3588, 0.7674], ["O", 0.139, 0.3806, 0.6031], ["La", 0.3213, 0.9187, 0.2749], ["B", 0.3331, 0.7316, 0.6629], ["O", 0.2123, 0.8128, 0.4347], ["O", 0.3896, 0.4722, 0.3282], ["La", 0.8206, 0.8533, 0.6115], ["B", 0.6017, 0.8992, 0.7196], ["B", 0.2075, 0.0762, 0.0715], ["O", 0.926, 0.3855, 0.6203], ["La", 0.4523, 0.6174, 0.0966], ["O", 0.307, 0.0069, 0.0674], ["B", 0.7029, 0.6761, 0.2719], ["B", 0.2229, 0.6999, 0.4728], ["O", 0.2832, 0.3383, 0.2013], ["B", 0.2639, 0.1261, 0.8694], ["O", 0.7068, 0.881, 0.0792], ["O", 0.5543, 0.0145, 0.0251], ["B", 0.2909, 0.5844, 0.8822], ["O", 0.5928, 0.6278, 0.2702], ["O", 0.9175, 0.9383, 0.9348], ["O", 0.6007, 0.1873, 0.5588], ["O", 0.3447, 0.2544, 0.4514], ["La", 0.7025, 0.428, 0.1648], ["La", 0.8572, 0.2866, 0.448], ["O", 0.8121, 0.0488, 0.4745], ["O", 0.9704, 0.6402, 0.9838], ["O", 0.8456, 0.2293, 0.2219], ["O", 0.5313, 0.5302, 0.5591], ["O", 0.648, 0.2548, 0.045], ["La", 0.5456, 0.7069, 0.477], ["O", 0.5111, 0.9645, 0.7656], ["O", 0.4332, 0.718, 0.7248], ["La", 0.8685, 0.8753, 0.2636], ["B", 0.0126, 0.8998, 0.9975], ["O", 0.2435, 0.8042, 0.7048], ["O", 0.3815, 0.5049, 0.8971], ["O", 0.7727, 0.4542, 0.3727], ["O", 0.7224, 0.6551, 0.6219], ["O", 0.4242, 0.1237, 0.3035], ["O", 0.7416, 0.7404, 0.373], ["O", 0.3128, 0.7304, 0.1946], ["O", 0.3679, 0.1848, 0.8862], ["O", 0.9392, 0.2079, 0.9818], ["La", 0.0402, 0.2868, 0.1384], ["O", 0.6669, 0.3641, 0.7695], ["B", 0.7426, 0.1745, 0.2563], ["B", 0.9764, 0.5298, 0.038], ["O", 0.6919, 0.8504, 0.785], ["B", 0.5922, 0.9013, 0.0436], ["O", 0.0799, 0.4991, 0.0921], ["B", 0.3437, 0.1497, 0.3938], ["O", 0.32, 0.6784, 0.5522], ["O", 0.9286, 0.6606, 0.6284], ["O", 0.4896, 0.8762, 0.3662], ["La", 0.8457, 0.3582, 0.8433], ["O", 0.6621, 0.2386, 0.3207], ["O", 0.7797, 0.6625, 0.1807], ["La", 0.7567, 0.7086, 0.9672], ["O", 0.6138, 0.894, 0.5947], ["O", 0.6288, 0.5611, 0.9939], ["O", 0.1467, 0.1042, 0.1674], ["O", 0.8821, 0.4534, 0.0409], ["La", 0.0643, 0.7171, 0.7942], ["O", 0.9924, 0.7184, 0.2873], ["O", 0.2869, 0.6846, 0.9499], ["B", 0.3813, 0.4027, 0.2295], ["O", 0.7867, 0.1435, 0.8077], ["O", 0.4424, 0.348, 0.6856], ["La", 0.3638, 0.8796, 0.8856], ["O", 0.726, 0.0566, 0.2378], ["O", 0.2032, 0.5586, 0.802], ["O", 0.4803, 0.3993, 0.1559], ["La", 0.5599, 0.5294, 0.7606], ["O", 0.1148, 0.8606, 0.9441], ["O", 0.1776, 0.1315, 0.9605], ["La", 0.5739, 0.1849, 0.7536], ["O", 0.1532, 0.6078, 0.4454]]}, "structure_after_r2scan": {"lattice_angstrom": [[11.56, -0.128, -0.307], [-0.128, 11.445, 0.248], [-0.307, 0.248, 10.606]], "sites_fractional": [["B", 0.9176, 0.0334, 0.4479], ["O", 0.072, 0.4143, 0.3389], ["O", 0.7773, 0.5481, 0.8012], ["La", 0.5613, 0.3934, 0.4534], ["B", 0.793, 0.6099, 0.6904], ["La", 0.4834, 0.1975, 0.0746], ["La", 0.6104, 0.028, 0.3621], ["La", 0.9517, 0.5309, 0.4487], ["O", 0.5283, 0.79, 0.0365], ["O", 0.0279, 0.3201, 0.816], ["O", 0.9957, 0.9113, 0.697], ["La", 0.1427, 0.9868, 0.5504], ["O", 0.987, 0.1261, 0.4782], ["La", 0.7499, 0.0483, 0.9732], ["O", 0.1716, 0.1331, 0.7052], ["La", 0.2495, 0.4244, 0.4726], ["La", 0.1464, 0.6369, 0.2006], ["O", 0.9635, 0.9283, 0.4202], ["B", 0.0263, 0.3708, 0.6955], ["La", 0.0025, 0.0936, 0.8364], ["O", 0.2781, 0.0809, 0.4211], ["O", 0.0994, 0.851, 0.1464], ["La", 0.2305, 0.3866, 0.8741], ["O", 0.1261, 0.4077, 0.6426], ["La", 0.3059, 0.9262, 0.2625], ["B", 0.3306, 0.7633, 0.6744], ["O", 0.1874, 0.8268, 0.4241], ["O", 0.3131, 0.4737, 0.2458], ["La", 0.821, 0.8409, 0.5895], ["B", 0.6406, 0.9069, 0.743], ["B", 0.2267, 0.1031, 0.0384], ["O", 0.9191, 0.3866, 0.6348], ["La", 0.4543, 0.6182, 0.1387], ["O", 0.3257, 0.04, 0.0578], ["B", 0.6918, 0.6777, 0.3029], ["B", 0.2193, 0.7206, 0.4707], ["O", 0.3108, 0.3198, 0.0961], ["B", 0.2539, 0.1254, 0.7993], ["O", 0.7171, 0.8602, 0.0849], ["O", 0.56, 0.9882, 0.0977], ["B", 0.2837, 0.6233, 0.9014], ["O", 0.5914, 0.6125, 0.3298], ["O", 0.9466, 0.9299, 0.0087], ["O", 0.6133, 0.1866, 0.5033], ["O", 0.3757, 0.2676, 0.4402], ["La", 0.7195, 0.4251, 0.1832], ["La", 0.8134, 0.2367, 0.5269], ["O", 0.8014, 0.0319, 0.4716], ["O", 0.969, 0.6424, 0.9896], ["O", 0.8585, 0.255, 0.2589], ["O", 0.448, 0.5102, 0.5548], ["O", 0.6316, 0.2144, 0.9221], ["La", 0.524, 0.7249, 0.5058], ["O", 0.5762, 0.9776, 0.8126], ["O", 0.4327, 0.7422, 0.7403], ["La", 0.8973, 0.8431, 0.2283], ["B", 0.0638, 0.9058, 0.0338], ["O", 0.2493, 0.8389, 0.7111], ["O", 0.3692, 0.5444, 0.9374], ["O", 0.7636, 0.4253, 0.4014], ["O", 0.6976, 0.6474, 0.6187], ["O", 0.4315, 0.1286, 0.2904], ["O", 0.7267, 0.7725, 0.3728], ["O", 0.3269, 0.7254, 0.2388], ["O", 0.36, 0.0817, 0.7939], ["O", 0.9001, 0.1956, 0.9952], ["La", 0.0331, 0.285, 0.1616], ["O", 0.6364, 0.3612, 0.6797], ["B", 0.7794, 0.1711, 0.2215], ["B", 0.9772, 0.5245, 0.0224], ["O", 0.7349, 0.8498, 0.8034], ["B", 0.6, 0.879, 0.0793], ["O", 0.0844, 0.474, 0.0432], ["B", 0.3615, 0.1613, 0.3846], ["O", 0.3155, 0.7127, 0.5583], ["O", 0.9034, 0.652, 0.6578], ["O", 0.4776, 0.8838, 0.3768], ["La", 0.8079, 0.3375, 0.8455], ["O", 0.6649, 0.2094, 0.2044], ["O", 0.7507, 0.6452, 0.2016], ["La", 0.7494, 0.6796, 0.9701], ["O", 0.6224, 0.8998, 0.6134], ["O", 0.6196, 0.5311, 0.9997], ["O", 0.1452, 0.1166, 0.1199], ["O", 0.8791, 0.4568, 0.0471], ["La", 0.0742, 0.7524, 0.8184], ["O", 0.9752, 0.6685, 0.2924], ["O", 0.2682, 0.7193, 0.97], ["B", 0.3666, 0.3894, 0.1827], ["O", 0.8195, 0.1527, 0.7438], ["O", 0.4072, 0.3342, 0.7992], ["La", 0.3832, 0.8948, 0.8993], ["O", 0.7995, 0.0557, 0.2109], ["O", 0.2061, 0.5943, 0.8048], ["O", 0.4889, 0.3874, 0.1968], ["La", 0.524, 0.4992, 0.7783], ["O", 0.135, 0.9263, 0.9343], ["O", 0.2134, 0.1639, 0.9164], ["La", 0.5361, 0.1816, 0.7167], ["O", 0.1685, 0.617, 0.4412]]}, "run_times": ["r²SCAN and HSE06 on the channel in our DFT code, 2 runs (3 to 12 atoms): 22 to 28 s each on 16 vCPUs (AMD EPYC, Intel Xeon).", "melt, quench and vibrations of the glass with PET-MAD, 6 runs (100 atoms): 2,052 to 2,520 s each on 4 vCPUs (AMD EPYC).", "r²SCAN relaxation of the glass in our DFT code, 6 runs (100 atoms): 241 to 827 s each on 16 vCPUs (AMD EPYC).", "levels of the glass in our DFT code, once with HSE06 and twice with dielectric-dependent PBE0, 6 runs (100 atoms): 228 to 467 s each on 16 vCPUs (AMD EPYC).", "melt and quench of the film with PET-MAD, 16 runs (127 atoms): 1,413 to 3,578 s each on 4 vCPUs (AMD EPYC).", "relaxation of the sheet on the film with PET-MAD and D3, 16 runs (163 atoms): 256 to 746 s each on 4 vCPUs (AMD EPYC, Intel Xeon).", "r²SCAN+rVV10 relaxation of the stack in our DFT code, 16 runs (163 atoms): 65 to 200 s each on 16 vCPUs (AMD EPYC)."]}